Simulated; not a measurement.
{"title": "Alkene elimination, on α-cristobalite SiO₂(101) with 4.9 single silanols per nm²: first Hf(OEt)₄ monomer binds at O–H and loses OEt as EtOH; and in this step the grafted group's OEt loses an alkene", "sort": "alkene elimination", "process": "Steps of this sort occur in a precursor's thermal decomposition, as in chemical vapour deposition. These molecules and this surface are one of many combinations that were calculated for comparison, and need not be a working process.", "equation": "O–Hf(OEt)₃* → O–Hf(OH)(OEt)₂* + CH₂=CH₂", "notation": "A star marks what is bound to the surface. The atoms before a grafted atom count the surface's hydrogens that its ligands have taken, and it may be bonded to more. OEt is ethoxo.", "surface": "α-cristobalite SiO₂(101) with 4.9 single silanols per nm², carrying the product of O–H* + Hf(OEt)₄ → O–Hf(OEt)₃* + EtOH. Its Hf atom is bonded to one O and one OH of the face's own", "molecules": ["Hf(OEt)₄, tetraethoxohafnium"], "series": [{"series": "on α-cristobalite SiO₂(101) with 4.9 single silanols per nm²: first M(OEt)₄ binds at O–H and loses OEt as EtOH; and in this step the grafted group's OEt loses an alkene", "what_changes": "the central atom M", "here": "Hf"}, {"series": "on α-cristobalite SiO₂(101) with 4.9 single silanols per nm²: first HfL₄ binds at O–H and loses L as HL; and in this step the grafted group's L loses an alkene", "what_changes": "the ligand L", "here": "OEt"}], "method": {"slab": "The slab was cut from the bulk crystal, with two sheets of tetrahedra. Its lowest layers are held at the bulk's places, and their cut bonds are capped with H. Its top was annealed with the learned potential PET-MAD-S 1.6, and r²SCAN+rVV10 then chose among several forms. The cell has r²SCAN+rVV10's own lattice constants. For this record DFT relaxed all but the 40 held atoms of the slab's 136 (HfSi₃₂C₆H₃₀O₆₇), in a periodic cell of 12.86 by 12.86 Å at 99° (1.63 nm²) that is 25 Å high.", "dft": "Plane-wave PAW DFT in our DFT code, with a cutoff of 540 eV (around which the plane waves fade out), the Γ point alone, Gaussian smearing of 0.01 eV and a dipole correction. Each gas is one molecule in a box, at the same cutoff. Structures were converged on r²SCAN+rVV10's own forces, to 0.03 eV/Å unless a doubt says otherwise, by our optimiser, in which a learned potential only chooses the next point. Each energy is then a single point with a search for lower electronic states, magnetic ones included. The values in HSE06-D3(BJ), rev-vdW-DF2, RPBE and ωB97M-V are such single points on r²SCAN+rVV10's structures, and not those methods' own minima or saddles. RPBE has no dispersion term, so can put a state that dispersion binds, as it does a large adsorbed molecule, far too high.", "search": "Paths were searched with the potential PET-MAD (PET-MAD-S 1.6, learned from r²SCAN without spin), with D3(BJ) added. From 6 choices of reacting atoms it relaxed 223 poses with the bonds half made, tried to climb from 32 of them to saddles, and drove the bonds from 20 other starts, and found 46 paths, repeats included. The choices were of these sorts: through a ring of four atoms; with the hydrogen passed on by an OH bonded to one Si; with the hydrogen passed on by an OH bonded to one Hf and one Si. A second learned potential made 177 further searches for saddles. The path that is given began as the second potential's proposal. 7 of the lowest paths were then tried in DFT. The record gives one that runs downhill from the gas if there is one, and otherwise the lowest, preferring those without side reactions. Each saddle has a negative curvature in DFT, and was followed down on both sides. A lower path, or another reaction altogether, may exist.", "zero_point_terms": "They are harmonic, from the vibrations of 12 atoms at and around the reacting bonds, with all the others held. Each is for r²SCAN+rVV10's own states, and needn't suit a method whose value is between others.", "warnings": "The optimiser's points go through the program's interface for dynamics, which can warn of a trajectory's energy whenever the search jumps to an unrelated structure. A real change of electronic state at a given structure shows against its single point, and is then listed as a doubt."}, "known_errors": ["This sort of step hasn't been checked against measurements. Where 17 of our saddles' energies from the gas were set against experiments, mostly for small molecules on silicon and metals, r²SCAN+rVV10 was off by 0.38 eV on average (70% of their mean size), and too low in 16. On the same structures the error was 0.30 eV (55%) in rev-vdW-DF2, 0.28 eV (51%) in RPBE.", "In 97 random steps of this kind, searched with one potential, a second search with twice the tries found a path more than 0.1 eV lower, or one with no barrier, in 16, where barriers averaged 0.9 eV. Three slower ones hadn't ended, and neither search can find a mechanism that wasn't among its routes.", "On our structures, mostly of non-metals, VASP's single points repeated 133 of r²SCAN+rVV10's barriers to 0.008 eV on average (1% of their mean size), and 159 reaction energies to 0.012 eV (1%). A finer k-mesh moved such values by under 0.01 eV on average (under 1%), and by 0.17 eV at most.", "Energies are electronic ones, extrapolated to no smearing, with no zero-point, thermal or entropy terms and no spin–orbit coupling. They hold for this slab and coverage, and the slab's size wasn't varied for this case."], "doubts": ["Some of these results are doubtful; see the notes after them."], "reacting_bonds": {"site_and_mechanism": "with the hydrogen passed on by an OH bonded to one Hf and one Si", "bonds_to_form": ["O104–H125", "O123–H108"], "bonds_to_break": ["O123–C122", "C121–H125", "O104–H108"]}, "outcome": "Two saddles were found on the path.", "values": [{"quantity": "barrier", "definition": "The energy of saddle 2 less that of intermediate 1. It's the path's largest rise from a minimum to a later saddle.", "eV": {"r²SCAN+rVV10": 2.2, "HSE06-D3(BJ)": 2.37, "rev-vdW-DF2": 2.05, "RPBE": 2.04, "ωB97M-V": 2.49}, "agreement": "The slab's 4 methods with dispersion span 0.44 eV, or 20% of r²SCAN+rVV10's value.", "zero_point_term_to_add_eV": {"r²SCAN+rVV10": -0.22}}, {"quantity": "reverse barrier", "definition": "The energy of saddle 2 less that of the path's end. It's the largest such rise on the way back from the path's end.", "eV": {"r²SCAN+rVV10": 1.08, "HSE06-D3(BJ)": 1.29, "rev-vdW-DF2": 1.03, "RPBE": 1.12, "ωB97M-V": 1.47}, "agreement": "The slab's 4 methods with dispersion span 0.44 eV, or 41% of r²SCAN+rVV10's value.", "zero_point_term_to_add_eV": {"r²SCAN+rVV10": -0.04}}, {"quantity": "reaction energy", "definition": "The energy of the products apart less that of the surface before the step. It's negative where the step releases energy. The surface after was relaxed from this path's end, and may not be in its lowest form.", "eV": {"r²SCAN+rVV10": 0.95, "HSE06-D3(BJ)": 0.99, "rev-vdW-DF2": 0.86, "RPBE": 0.41, "ωB97M-V": 0.85}, "agreement": "The slab's 4 methods with dispersion agree on the sign, and span 0.14 eV, or 15% of r²SCAN+rVV10's value. RPBE, without dispersion, has the same sign as r²SCAN+rVV10.", "zero_point_term_to_add_eV": {"r²SCAN+rVV10": -0.16}}, {"quantity": "reaction energy to the lowest product found", "definition": "The same equation's energy, to the lowest product of a separate search over sites and conformers, which a learned potential proposed and DFT relaxed. No path to that product was calculated. This case's series take this value. Its route or site, before it relaxed: through a ring of four atoms. In it O123 is bonded to H125 and Hf112; H125 is bonded to O123.", "eV": {"r²SCAN+rVV10": 0.87, "HSE06-D3(BJ)": 0.91, "rev-vdW-DF2": 0.8, "RPBE": 0.3, "ωB97M-V": 0.8}, "agreement": "The slab's 4 methods with dispersion agree on the sign, and span 0.11 eV, or 13% of r²SCAN+rVV10's value. RPBE, without dispersion, has the same sign as r²SCAN+rVV10."}, {"quantity": "reaction energy before anything leaves", "definition": "The energy of the path's end less that of the surface before the step.", "eV": {"r²SCAN+rVV10": 0.62, "HSE06-D3(BJ)": 0.62, "rev-vdW-DF2": 0.58, "RPBE": 0.57, "ωB97M-V": 0.53}, "agreement": "The slab's 4 methods with dispersion agree on the sign, and span 0.09 eV, or 15% of r²SCAN+rVV10's value. RPBE, without dispersion, has the same sign as r²SCAN+rVV10.", "zero_point_term_to_add_eV": {"r²SCAN+rVV10": -0.13}}, {"quantity": "desorption energy of what leaves", "definition": "The energy of the products apart less that of the path's end. It includes the surface's relaxation afterwards, and no barrier to it was searched for.", "eV": {"r²SCAN+rVV10": 0.32, "HSE06-D3(BJ)": 0.37, "rev-vdW-DF2": 0.29, "RPBE": -0.15, "ωB97M-V": 0.32}, "agreement": "The slab's 4 methods with dispersion agree on the sign, and span 0.08 eV, or 25% of r²SCAN+rVV10's value. RPBE, without dispersion, has the opposite sign to r²SCAN+rVV10.", "zero_point_term_to_add_eV": {"r²SCAN+rVV10": -0.03}}], "rate_constants": {"about": "log₁₀ of rates in s⁻¹ over one saddle at one site, by harmonic transition-state theory. Each takes its method's energies, and r²SCAN+rVV10's quantum vibrations of the atoms that the zero-point terms cover, with those under 50 cm⁻¹ raised to that. The spread is that of the methods with dispersion. It isn't the whole error, since tunnelling, other paths, anharmonic motion and the other atoms' entropy are left out. None is given where a barrier is too low for the theory, or from a molecule that the method binds by under 3kT. They haven't been checked against measurements, and aren't rates of growth or etching.", "tables": [{"of": "From intermediate 1 over saddle 2.", "rates": [{"celsius": 100, "log10_per_second": {"r²SCAN+rVV10": -14.3, "HSE06-D3(BJ)": -16.6, "rev-vdW-DF2": -12.4, "RPBE": -12.2, "ωB97M-V": -18.2}, "spread_in_decades": 5.8}, {"celsius": 200, "log10_per_second": {"r²SCAN+rVV10": -8.6, "HSE06-D3(BJ)": -10.4, "rev-vdW-DF2": -7.0, "RPBE": -6.9, "ωB97M-V": -11.7}, "spread_in_decades": 4.7}, {"celsius": 300, "log10_per_second": {"r²SCAN+rVV10": -4.8, "HSE06-D3(BJ)": -6.3, "rev-vdW-DF2": -3.5, "RPBE": -3.4, "ωB97M-V": -7.4}, "spread_in_decades": 3.9}, {"celsius": 400, "log10_per_second": {"r²SCAN+rVV10": -2.1, "HSE06-D3(BJ)": -3.4, "rev-vdW-DF2": -1.0, "RPBE": -0.9, "ωB97M-V": -4.3}, "spread_in_decades": 3.3}]}, {"of": "Backwards from the path's end over saddle 2. The molecule can desorb instead, so this doesn't rank gases by how readily they react.", "rates": [{"celsius": 100, "log10_per_second": {"r²SCAN+rVV10": -2.9, "HSE06-D3(BJ)": -5.8, "rev-vdW-DF2": -2.3, "RPBE": null, "ωB97M-V": -8.2}, "spread_in_decades": 5.9}, {"celsius": 200, "log10_per_second": {"r²SCAN+rVV10": -0.1, "HSE06-D3(BJ)": -2.4, "rev-vdW-DF2": 0.3, "RPBE": null, "ωB97M-V": -4.3}, "spread_in_decades": 4.6}, {"celsius": 300, "log10_per_second": {"r²SCAN+rVV10": 1.7, "HSE06-D3(BJ)": -0.2, "rev-vdW-DF2": 2.1, "RPBE": null, "ωB97M-V": -1.8}, "spread_in_decades": 3.9}, {"celsius": 400, "log10_per_second": {"r²SCAN+rVV10": 2.9, "HSE06-D3(BJ)": 1.3, "rev-vdW-DF2": 3.3, "RPBE": null, "ωB97M-V": 0.0}, "spread_in_decades": 3.3}]}]}, "states": {"about": "All of these are r²SCAN+rVV10's, unless a key names another method. An atom's number is its place in the cell, and a bonded neighbour is any atom within about 1.3 times the sum of the covalent radii, which at a saddle can be a mere contact. Energies count from the surface before the step, with any arriving gas far away. An imaginary wavenumber is from DFT's curvature along a direction that the optimiser's model gave, so its size is a lower limit. Stiff vibrations are the harmonic ones above 1300 cm⁻¹, of the atoms around the reacting bonds alone. A slab's gap and edges are those of the whole thin slab at its k-points, surface states and underside included, so they aren't the material's own. Where a molecule has no bound empty level, its LUMO is a state of its box. The dipole is the whole cell's, and is positive where its positive end is on top.", "in_order": [{"state": "the surface before the step", "is": "a minimum", "energy_eV": 0.0, "lengths_Å": {"O104–H125": 4.22, "O123–H108": 2.17, "O123–C122": 1.42, "C121–H125": 1.09, "O104–H108": 0.97}, "bonded_neighbours_Å": {"O104": "H108 0.97, Si81 1.65, Hf112 2.44", "H108": "O104 0.97", "C121": "H125 1.09, H126 1.09, H124 1.09, C122 1.52", "C122": "H127 1.10, H128 1.10, O123 1.42, C121 1.52", "O123": "C122 1.42, Hf112 1.96", "H125": "C121 1.09"}, "bader_charges_e": {"O104": -1.47, "H108": 0.65, "C121": 0.03, "C122": 0.59, "O123": -1.24, "H125": 0.01}, "gap_eV": {"r²SCAN+rVV10": 5.23, "HSE06-D3(BJ)": 6.2}, "band_edges_from_the_vacuum_eV": {"r²SCAN+rVV10": {"highest_filled": -6.56, "lowest_empty": -1.33}, "HSE06-D3(BJ)": {"highest_filled": -7.35, "lowest_empty": -1.15}}, "dipole_e_Å": 0.16}, {"state": "the path's start", "is": "a minimum", "energy_eV": 0.06, "lengths_Å": {"O104–H125": 4.54, "O123–H108": 2.16, "O123–C122": 1.41, "C121–H125": 1.09, "O104–H108": 0.97}}, {"state": "saddle 1", "is": "a saddle", "energy_eV": 0.33, "lengths_Å": {"O104–H125": 4.26, "O123–H108": 1.23, "O123–C122": 1.43, "C121–H125": 1.09, "O104–H108": 1.19}, "angles_deg": {"C121–H125–O104": 75, "H108–O104–H125": 26, "C122–O123–H108": 130, "O104–H108–O123": 137}, "imaginary_wavenumber_per_cm": 887, "bonded_neighbours_Å": {"O104": "H108 1.19, Si81 1.61, Hf112 2.28", "H108": "O104 1.19, O123 1.23, Hf112 2.30", "C121": "H125 1.09, H126 1.09, H124 1.09, C122 1.51", "C122": "H128 1.09, H127 1.09, O123 1.43, C121 1.51", "O123": "H108 1.23, C122 1.43, Hf112 2.06", "H125": "C121 1.09"}, "bader_charges_e": {"O104": -1.54, "H108": 0.66, "C121": 0.04, "C122": 0.55, "O123": -1.25, "H125": 0.0}, "gap_eV": {"r²SCAN+rVV10": 5.56, "HSE06-D3(BJ)": 6.49}, "dipole_e_Å": 0.45}, {"state": "intermediate 1", "is": "a minimum", "energy_eV": -0.5, "lengths_Å": {"O104–H125": 4.72, "O123–H108": 0.99, "O123–C122": 1.45, "C121–H125": 1.09, "O104–H108": 2.7}, "bonded_neighbours_Å": {"O104": "Si81 1.60, Hf112 2.01", "H108": "O123 0.99", "C121": "H125 1.09, H124 1.09, H126 1.09, C122 1.51", "C122": "H127 1.09, H128 1.09, O123 1.45, C121 1.51", "O123": "H108 0.99, C122 1.45, Hf112 2.21", "H125": "C121 1.09"}, "bader_charges_e": {"O104": -1.53, "H108": 0.66, "C121": 0.04, "C122": 0.51, "O123": -1.23, "H125": 0.02}, "gap_eV": {"r²SCAN+rVV10": 5.34, "HSE06-D3(BJ)": 6.31}, "dipole_e_Å": 0.33}, {"state": "saddle 2", "is": "a saddle", "energy_eV": 1.7, "lengths_Å": {"O104–H125": 1.28, "O123–H108": 0.97, "O123–C122": 2.09, "C121–H125": 1.33, "O104–H108": 2.68}, "angles_deg": {"C121–H125–O104": 172, "H108–O104–H125": 69, "C122–O123–H108": 94, "O104–H108–O123": 78}, "imaginary_wavenumber_per_cm": 941, "bonded_neighbours_Å": {"O104": "Si81 1.62, Hf112 2.21", "H108": "O123 0.97", "C121": "H124 1.09, H126 1.09, H125 1.33, C122 1.39", "C122": "H128 1.08, H127 1.08, C121 1.39", "O123": "H108 0.97, Hf112 2.05", "H125": "C121 1.33"}, "bader_charges_e": {"O104": -1.49, "H108": 0.61, "C121": -0.16, "C122": 0.08, "O123": -1.18, "H125": 0.45}, "gap_eV": {"r²SCAN+rVV10": 3.98, "HSE06-D3(BJ)": 5.08}, "dipole_e_Å": 0.29}, {"state": "the path's end", "is": "a minimum", "energy_eV": 0.62, "lengths_Å": {"O104–H125": 0.97, "O123–H108": 0.96, "O123–C122": 3.44, "C121–H125": 2.37, "O104–H108": 3.0}, "bonded_neighbours_Å": {"O104": "H125 0.97, Si81 1.64, Hf112 2.46", "H108": "O123 0.96", "C121": "H124 1.08, H126 1.08, C122 1.33", "C122": "H127 1.08, H128 1.08, C121 1.33", "O123": "H108 0.96, Hf112 1.95", "H125": "O104 0.97"}, "bader_charges_e": {"O104": -1.48, "H108": 0.6, "C121": -0.05, "C122": -0.07, "O123": -1.27, "H125": 0.63}, "gap_eV": {"r²SCAN+rVV10": 5.05, "HSE06-D3(BJ)": 6.09}, "dipole_e_Å": 0.02}, {"state": "the surface after the step", "is": "a minimum", "lengths_Å": {"O104–H125": 0.97, "O123–H108": 0.96, "O104–H108": 3.52}, "stiff_vibrations_per_cm": [3750, 3904], "bonded_neighbours_Å": {"O104": "H125 0.97, Si81 1.65, Hf112 2.43", "H108": "O123 0.96", "O123": "H108 0.96, Hf112 1.97", "H125": "O104 0.97"}, "bader_charges_e": {"O104": -1.46, "H108": 0.59, "O123": -1.26, "H125": 0.65}, "gap_eV": {"r²SCAN+rVV10": 5.34, "HSE06-D3(BJ)": 6.3}, "band_edges_from_the_vacuum_eV": {"r²SCAN+rVV10": {"highest_filled": -6.61, "lowest_empty": -1.27}, "HSE06-D3(BJ)": {"highest_filled": -7.41, "lowest_empty": -1.11}}, "dipole_e_Å": 0.22}, {"state": "the leaving gas", "is": "a molecule of C₂H₄", "stiff_vibrations_per_cm": [1384, 1473, 1684, 3121, 3138, 3196, 3226], "bonded_neighbours_Å": {"C121": "H126 1.08, H124 1.08, C122 1.32", "C122": "H128 1.08, H127 1.08, C121 1.32"}, "bader_charges_e": {"C121": -0.03, "C122": -0.03}, "homo_lumo_gap_eV": {"r²SCAN+rVV10": 6.24, "HSE06-D3(BJ)": 7.1}}]}, "structures": {"about": "Positions in Å of the reacting groups and the atoms that hold them, with the vacuum along +z. The slab is periodic in its plane, so two bonded atoms may be printed a cell apart. The minima and saddles are r²SCAN+rVV10's.", "the path's start": "Si81 5.01 12.34 12.72; O104 4.61 11.71 14.19; H108 5.00 10.90 14.54; Hf112 2.53 11.73 15.46; C121 5.04 9.00 17.65; C122 3.69 9.20 17.01; O123 3.70 10.36 16.19; H124 5.81 8.88 16.88; H125 5.31 9.85 18.27; H126 5.04 8.10 18.27; H127 2.91 9.31 17.78; H128 3.43 8.34 16.39", "saddle 1": "Si81 5.02 12.32 12.77; O104 4.65 11.70 14.21; H108 4.76 10.80 14.98; Hf112 2.69 11.72 15.36; C121 5.73 9.03 17.16; C122 4.30 9.15 16.69; O123 4.13 10.36 15.94; H124 6.42 9.01 16.31; H125 6.00 9.86 17.81; H126 5.86 8.10 17.71; H127 3.61 9.20 17.54; H128 4.03 8.31 16.05", "saddle 2": "Si81 5.03 12.35 12.76; O104 4.72 11.69 14.20; H108 4.08 9.24 15.09; Hf112 2.79 11.55 15.29; C121 6.45 10.84 15.95; C122 5.62 10.03 16.71; O123 3.75 9.81 15.81; H124 7.24 10.35 15.38; H125 5.62 11.25 14.99; H126 6.70 11.82 16.35; H127 5.10 10.40 17.58; H128 5.67 8.95 16.65", "the path's end": "Si81 5.00 12.38 12.72; O104 4.64 11.75 14.20; H108 4.05 9.66 16.27; Hf112 2.54 11.77 15.48; C121 7.60 11.86 15.44; C122 7.07 10.90 16.18; O123 3.66 10.51 16.46; H124 8.25 11.65 14.59; H125 5.38 11.43 14.74; H126 7.42 12.91 15.64; H127 6.42 11.12 17.02; H128 7.27 9.86 15.97"}, "notes_on_the_results": {"doubts": ["The barrier counts from intermediate 1, in which a bond has already changed, and which lies 0.50 eV below the surface from which the reaction energy counts."]}, "run_times": ["search for the lowest product with the learned potential PET-MAD and D3(BJ), 2 runs (136 to 145 atoms): 985 to 1,020 s each on 16 vCPUs (AMD EPYC).", "first guesses at the step's saddles with the learned potential PET-MAD and D3(BJ), 2 runs (136 to 145 atoms): 456 to 545 s each on 16 vCPUs (AMD EPYC).", "relaxations with a learned potential, and not DFT, 2 runs (130 to 136 atoms): 32 to 56 s each on one shared H100.", "checks of the proposed structures with the learned potential PET-MAD and D3(BJ), 3 runs (136 to 145 atoms): 68 to 352 s each on 8 vCPUs (AMD EPYC, Intel Xeon).", "r²SCAN+rVV10 relaxation in our DFT code, with the learned potential PET-MAD choosing the steps, 12 runs (112 to 136 atoms): 32 to 355 s each on 16 vCPUs (AMD EPYC, AMD EPYC 9755, Intel Xeon).", "r²SCAN+rVV10 single point in our DFT code, with a search for lower electronic states, 17 runs (112 to 136 atoms): 43 to 346 s each on 16 vCPUs (AMD EPYC, Intel Xeon, Intel Xeon 6975P-C).", "r²SCAN+rVV10 relaxation of a molecule in our DFT code, with the learned potential PET-MAD choosing the steps (33 atoms): 123 s on 16 vCPUs (AMD EPYC).", "r²SCAN+rVV10 single point of a molecule in our DFT code, with a search for lower electronic states (33 atoms): 45 s on 16 vCPUs (AMD EPYC).", "search for the step's paths with the learned potential PET-MAD and D3(BJ) (136 atoms): 7,690 s on 16 vCPUs (AMD EPYC).", "searches for saddles and their ends with a learned potential, and not DFT, 3 runs (136 atoms): 47 to 135 s each on one shared H100.", "turning groups about their bonds, with no energies: 3 s on 4 vCPUs (AMD EPYC).", "r²SCAN+rVV10 search for saddles and their ends in our DFT code, with the learned potential PET-MAD choosing the steps (136 atoms): 5,086 s on 16 vCPUs (Intel Xeon).", "r²SCAN+rVV10 relaxation of a molecule in our DFT code, with the learned potential PET-MAD choosing the steps (6 atoms): 55 s on 8 vCPUs (Intel Xeon).", "r²SCAN+rVV10 single point of a molecule in our DFT code, with a search for lower electronic states (6 atoms): 29 s on 8 vCPUs (AMD EPYC).", "rev-vdW-DF2 single point in our DFT code, with a search for lower electronic states, 2 runs (130 to 136 atoms): 45 to 71 s each on 16 vCPUs (AMD EPYC).", "RPBE single point in our DFT code, with a search for lower electronic states, 2 runs (130 to 136 atoms): 28 to 40 s each on 16 vCPUs (AMD EPYC).", "HSE06-D3(BJ) single point in our DFT code, with a search for lower electronic states, 2 runs (130 to 136 atoms): 14 to 22 s each on one H100.", "ωB97M-V single point in our DFT code, with a search for lower electronic states, 2 runs (130 to 136 atoms): 27 s each on one H100.", "rev-vdW-DF2 single point of a molecule in our DFT code, with a search for lower electronic states (6 atoms): 16 s on 8 vCPUs (AMD EPYC).", "RPBE single point of a molecule in our DFT code, with a search for lower electronic states (6 atoms): 7 s on 8 vCPUs (AMD EPYC).", "HSE06-D3(BJ) single point of a molecule in our DFT code, with a search for lower electronic states (6 atoms): 82 s on 8 vCPUs (Intel Xeon).", "ωB97M-V single point of a molecule in our DFT code, with a search for lower electronic states (6 atoms): 45 s on 8 vCPUs (AMD EPYC).", "rev-vdW-DF2 single points on 5 structures in our DFT code, with a search for lower electronic states (136 atoms): 330 s on 16 vCPUs (AMD EPYC).", "RPBE single points on 5 structures in our DFT code, with a search for lower electronic states (136 atoms): 355 s on 16 vCPUs (Intel Xeon).", "HSE06-D3(BJ) single points on 5 structures in our DFT code, with a search for lower electronic states (136 atoms): 68 s on one H100.", "ωB97M-V single points on 5 structures in our DFT code, with a search for lower electronic states (136 atoms): 135 s on one H100.", "r²SCAN+rVV10 force constants by finite differences in our DFT code, 6 runs (130 to 136 atoms): 574 to 1,685 s each on 16 vCPUs (AMD EPYC, Intel Xeon).", "r²SCAN+rVV10 force constants by finite differences in our DFT code (6 atoms): 93 s on 8 vCPUs (AMD EPYC)."]}